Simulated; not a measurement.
{"series": "Exchange of hydroxide, oxide or water for C₃H₄O₄, to give Mo(VI) with n × malonate, at a net charge of −2", "what_changes": "the number of ligands, n", "about": "These values are gathered from the members' own records, and the series may have further members that aren't given here. A pair of members is compared in the methods that have both. The methods disagree on it if two put it in opposite orders, each by more than any stated margin, and it's otherwise too close to tell if one is within that margin. Signs are counted likewise. A percentage is null where the mean size is within the margin. Agreement between methods doesn't show that they're right.", "quantities": [{"quantity": "log₁₀ K of exchange, with 12 outer waters", "methods_and_checks": ["Single points in def2-TZVPD and SMD water, with any CCSD(T) in a local approximation (DLPNO) and near its basis limit, on B3LYP-D4's structures and vibrations of the lowest forms that a learned potential proposed, at 25 °C. Any CCSD(T) has ωB97M-V's outer waters. All methods share their arrangements, which scatter by about 6 kJ/mol a solute, so small differences between members may be chance. We found too few measured constants of this sort to check it. As a rough guide, this is the check of our binding constants. Against 553 binding constants that were measured, or follow from measured constants, ωB97M-V's values with 12 outer waters were 2.5 powers of ten off on average (50% of their mean size), with a mean error of +1.8.", {"for": ["n = 1"], "about": "The local approximation can err more for a metal's oxo ions than for other species. On seven such reactions it was within 0.04 eV of canonical CCSD(T) for four, and off by 1.0, 2.2 and 2.3 powers of ten for the rest, the last being for HMnO₄'s pKa with no outer waters, which it puts at −2.0 against the canonical −4.3 (about 50% off)."}], "members": [{"member": "n = 1", "note": "[MoO₄]²⁻ + C₃H₄O₄ ⇌ [MoO₃(C₃H₂O₄)(H₂O)]²⁻.", "ωB97M-V": 6.0, "PBE0-D3(BJ)": 2.1, "r²SCAN-D4": 4.1, "CCSD(T)": 7.4}, {"member": "n = 2", "note": "[MoO₃(C₃H₂O₄)(H₂O)]²⁻ + C₃H₄O₄ ⇌ [MoO₂(C₃H₂O₄)(C₃H₃O₄)(OH)]²⁻ + H₂O.", "ωB97M-V": -2.2, "PBE0-D3(BJ)": -2.2, "r²SCAN-D4": -3.6}], "agreement": {"margin": 0.5, "all methods": {"on_each_member's_sign": {"agree": 2, "disagree": 0}, "on_each_pair's_order": {"agree": 1, "disagree": 0}}, "PBE0-D3(BJ) against ωB97M-V": {"on_each_member's_sign": {"agree": 2, "disagree": 0}, "on_each_pair's_order": {"agree": 1, "disagree": 0}, "mean_difference": -1.95, "mean_absolute_difference_as_percent_of_the_mean_size": 47.6, "mean_absolute_difference_in_changes_between_members_as_percent_of_their_mean_size": 47.6}, "r²SCAN-D4 against ωB97M-V": {"on_each_member's_sign": {"agree": 2, "disagree": 0}, "on_each_pair's_order": {"agree": 1, "disagree": 0}, "mean_difference": -1.65, "mean_absolute_difference_as_percent_of_the_mean_size": 40.2, "mean_absolute_difference_in_changes_between_members_as_percent_of_their_mean_size": 6.1}}}, {"quantity": "log₁₀ K of exchange, with no outer waters", "methods_and_checks": ["Single points in def2-TZVPD and SMD water, with any CCSD(T) in a local approximation (DLPNO) and near its basis limit, on B3LYP-D4's structures and vibrations of the lowest forms that a learned potential proposed, at 25 °C. Each species' form was chosen by ωB97M-V, allowing for outer waters, and so needn't be its lowest without them, or in another method. We found too few measured constants of this sort to check it. As a rough guide, this is the check of our binding constants. Against 553 binding constants that were measured, or follow from measured constants, ωB97M-V's values with no outer waters were 9.3 powers of ten off on average (185% of their mean size), with a mean error of +9.3.", {"for": ["n = 1"], "about": "The local approximation can err more for a metal's oxo ions than for other species. On seven such reactions it was within 0.04 eV of canonical CCSD(T) for four, and off by 1.0, 2.2 and 2.3 powers of ten for the rest, the last being for HMnO₄'s pKa with no outer waters, which it puts at −2.0 against the canonical −4.3 (about 50% off)."}], "members": [{"member": "n = 1", "note": "[MoO₄]²⁻ + C₃H₄O₄ ⇌ [MoO₃(C₃H₂O₄)(H₂O)]²⁻.", "ωB97M-V": 4.9, "PBE0-D3(BJ)": 3.6, "r²SCAN-D4": 5.6, "LC-ωPBE-D3(BJ)": 4.7, "CCSD(T)": 6.3}, {"member": "n = 2", "note": "[MoO₃(C₃H₂O₄)(H₂O)]²⁻ + C₃H₄O₄ ⇌ [MoO₂(C₃H₂O₄)(C₃H₃O₄)(OH)]²⁻ + H₂O.", "ωB97M-V": 5.1, "PBE0-D3(BJ)": 6.2, "r²SCAN-D4": 6.3, "LC-ωPBE-D3(BJ)": 6.1}], "agreement": {"margin": 0.5, "all methods": {"on_each_member's_sign": {"agree": 2, "disagree": 0}, "on_each_pair's_order": {"agree": 0, "disagree": 0, "too_close_to_tell": 1}}, "PBE0-D3(BJ) against ωB97M-V": {"on_each_member's_sign": {"agree": 2, "disagree": 0}, "on_each_pair's_order": {"agree": 0, "disagree": 0, "too_close_to_tell": 1}, "mean_difference": -0.1, "mean_absolute_difference_as_percent_of_the_mean_size": 24.0, "mean_absolute_difference_in_changes_between_members_as_percent_of_their_mean_size": null}, "r²SCAN-D4 against ωB97M-V": {"on_each_member's_sign": {"agree": 2, "disagree": 0}, "on_each_pair's_order": {"agree": 0, "disagree": 0, "too_close_to_tell": 1}, "mean_difference": 0.95, "mean_absolute_difference_as_percent_of_the_mean_size": 19.0, "mean_absolute_difference_in_changes_between_members_as_percent_of_their_mean_size": null}, "LC-ωPBE-D3(BJ) against ωB97M-V": {"on_each_member's_sign": {"agree": 2, "disagree": 0}, "on_each_pair's_order": {"agree": 0, "disagree": 0, "too_close_to_tell": 1}, "mean_difference": 0.4, "mean_absolute_difference_as_percent_of_the_mean_size": 12.0, "mean_absolute_difference_in_changes_between_members_as_percent_of_their_mean_size": null}}}, {"quantity": "the product's shortest bond from the centre to that ligand, in Å", "methods_and_checks": ["B3LYP-D4 in C-PCM water, with no outer waters. Each species' form was chosen by ωB97M-V, allowing for outer waters, and so needn't be its lowest without them, or in another method."], "members": [{"member": "n = 1", "note": "In [MoO₃(C₃H₂O₄)(H₂O)]²⁻.", "B3LYP-D4": 2.198}, {"member": "n = 2", "note": "In [MoO₂(C₃H₂O₄)(C₃H₃O₄)(OH)]²⁻.", "B3LYP-D4": 2.053}]}]}